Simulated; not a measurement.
{"formula": "SnH2F4", "space_group": "Cc", "property": "effective masses", "method": {"name": "r²SCAN+rVV10 without spin–orbit coupling or phonons, as the bare bands' conductivity masses, averaged over each edge's carriers at 300 K", "program": "The DFT code and BoltzTraP2 26.3.1", "known_error": "We have no test on bands as narrow as its holes', whose masses depend strongly on the functional, and whose real carriers often hop as small polarons, while in our tests the electrons' masses of 12 semiconductors were 8% off HSE06's."}, "notes": ["A carrier's mass is the harmonic mean over directions.", "The distance to the next band is the least at one k-point, among the states within 0.1 eV of the edge.", "Spin–orbit coupling on its heavy atoms can change the masses markedly.", "Coordinates of k are in the reciprocal axes of the conventional cell.", "The remaining notes are on the crystal's structure and ground state.", "The gap of a halide in r²SCAN+rVV10 is typically 25 to 35% too narrow, by our tests."], "caution": "The crystal's structure or ground state is in some doubt; see the notes after the results.", "values": {"electron_mass_mₑ": 1.6, "electron_masses_by_direction_mₑ": {"at 9° from a": 0.96, "along b": 1.7, "at 9° from the normal to the ab plane": 4.6}, "electron_mass_within_layers_mₑ": 1.6, "electron_density_of_states_mass_mₑ": 3.4, "effective_density_of_conduction_states_at_300_K_per_cm3": 1.6e+20, "conduction_bottom_at": "zone-boundary point k = (0.5, 0.5, 0)", "distance_to_the_next_conduction_band_eV": 0.08, "hole_mass_mₑ": 3.9, "hole_masses_by_direction_mₑ": {"at 4° from [101]": 2.3, "along b": 5.7, "at 21° from [10−1]": 6.3}, "hole_mass_within_layers_mₑ": 3.3, "hole_density_of_states_mass_mₑ": 6.7, "effective_density_of_valence_states_at_300_K_per_cm3": 4.3e+20, "valence_top_at": "near k = (0.42, 0, −0.22)", "distance_to_the_next_valence_band_eV": 0.3}, "structure": {"cell": {"a": 5.197, "b": 10.201, "c": 7.037, "beta": 102.17}, "sites": [["Sn", "4a", 0, 0.1407, 0], ["H", "4a", 0.0185, 0.4541, 0.6941], ["H", "4a", 0.4179, 0.2586, 0.8759], ["F", "4a", -0.0275, 0.2778, 0.2142], ["F", "4a", 0.2078, 0.4597, 0.6721], ["F", "4a", 0.2811, -0.0547, 0.7248], ["F", "4a", 0.3714, 0.2766, 0.0083]], "relaxed_in": "r²SCAN+rVV10", "starting_structure": "a calculated one from the Alexandria database"}, "ground_state": {"method": "r²SCAN+rVV10", "program": "dft", "energy_above_hull_meV_per_atom": 44, "magnetic_order": "none"}, "notes_on_the_results": {"notes": ["The remaining notes are on the crystal's structure and ground state.", "The crystal's relaxation moved far from the starting structure.", "Started from a learned potential's guess instead, DFT relaxes the crystal into another form, with space group Cc and 12.37 Å³ per atom, which is 24 meV per atom lower, and which the energy above the hull doesn't count."]}, "run_times": {"this_property": ["r²SCAN+rVV10 single point with band energies, 5 runs (14 atoms, 60 k-points): from 9 s (bands at 262 k-points) to 30 s (bands at 320 k-points) on 16 vCPUs, summing to 85 s.", "r²SCAN+rVV10 single point with band energies (14 atoms, 60 k-points, bands at 1 k-point): 9 s on 4 vCPUs (Intel Xeon).", "BoltzTraP2, band interpolation and Boltzmann transport (14 atoms, 4 bands, 613 irreducible k-points): 7 s on 4 vCPUs (AMD EPYC).", "Together these used 24 vCPU-minutes."]}}